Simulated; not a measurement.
{"formula": "YSc3Ru2", "space_group": "P4/mmm", "property": "optical response and colour of a metal", "method": {"name": "r²SCAN", "program": "dft", "known_error": "In our tests on 21 metals, its reflectance near 633 nm missed the measured one by 4 percentage points in the median, but by 19 to 28 in copper, TiN and AuAl₂, and in an earlier test by 38 in VN."}, "notes": ["The spectrum is that of independent particles, without local fields or spin–orbit coupling. The free electrons' damping isn't calculated, but taken as 0.1 eV. The transitions between bands are smeared by 0.1 eV, and their lifetimes, which would smooth peaks and dips, are left out.", "A reflectance is a flat surface's at normal incidence, and the colour is that of its mirror reflection in daylight. They and ε are means over polarisations. The film is free-standing and has that mean ε, and the sunlight is AM1.5G. The sphere is far smaller than the wavelength, and a value for a range is a mean over photon energy.", "These are the figures of the magnetic order that is given, and can change much with that order. The plasma energy and colour can be far off if the moments are false.", "The lowest plasmon is taken as the first energy at which ε₁ rises through zero with an ε₂ under 2, or under 5 if that zero is sharp. The strongest peak of energy loss can lie far higher. Over 8 eV ε₁ often grazes zero, so the plasmon can be many eV wide, and another zero could have counted. Its energy hasn't been tested against measurement."], "caution": "The crystal's structure or ground state is in some doubt; see the notes after the results.", "structure": {"cell": {"a": 3.249, "c": 11.648}, "sites": [["Y", "1a", 0, 0, 0], ["Sc", "1d", 0.5, 0.5, 0.5], ["Sc", "2h", 0.5, 0.5, 0.2363], ["Ru", "2g", 0, 0, 0.3595]], "relaxed_in": "r²SCAN", "starting_structure": "a calculated one from the Alexandria database"}, "values": {"unscreened_plasma_energy_of_free_electrons_eV": 3.66, "least_unscreened_plasma_energy_over_polarisations_eV": 3.31, "polarisation_of_plasmon_and_onset": "across c", "lowest_plasmon_eV": 11.63, "interband_onset_eV": null, "reflectance_percent": {"450 nm": 45, "550 nm": 46, "633 nm": 48, "650 nm": 51}, "permittivity_at_633_nm": {"ε1": 0.37, "ε2": 13}, "interband_ε2": {"0.5 eV": 71, "0.75 eV": 40, "1 eV": 27, "1.25 eV": 26, "1.5 eV": 21, "2 eV": 13, "3 eV": 11, "5 eV": 9.0}, "colour_CIELAB": {"L*": 73, "a*": 0, "b*": 1, "C*": 1}, "sunlight_absorbed_by_an_opaque_piece_percent": 44, "daylight_through_a_10_nm_film_percent": 31, "width_of_hyperbolic_range_eV": 0.0, "absorption_of_a_small_sphere_in_water_um2_per_um3": {"400 to 700 nm": 18, "700 to 1350 nm": 6.0}, "mean_interband_ε2_from_800_to_2500_nm": 34}, "ground_state": {"method": "r²SCAN", "program": "dft", "energy_above_hull_meV_per_atom": 54, "magnetic_order": "ferromagnetic", "kind_of_order_is_decided_in_this_method": false}, "notes_on_the_results": {"notes": ["The free electrons' plasma energy is 3.66 eV (3.8 across c and 3.3 along c). The plasmon is given for light polarised across c, where the crystal conducts best. That polarisation's ε₁ first rises through zero at 1.55 eV, but with an ε₂ of 21 that is too damped to count as a plasmon. The lowest zero that is sharp, or has little loss, is the plasmon at 11.63 eV.", "Up to 8 eV, the mean ε₂ of the transitions between bands has a local peak of 17 at 3.9 eV. For light polarised across c, the ε₂ of the transitions between bands is already over 1 at 0.3 eV, the lowest energy that is looked at, so no onset is given. A clear window, in which it stays under 1 just above the plasmon, is looked for only where the plasmon lies under 5 eV.", "At 633 nm, by axis, ε is 2.0 + 16i across c and −2.9 + 7.4i along c.", "Between 0.5 and 5 eV, a small sphere of it in water absorbs with its most prominent peak at 2.80 eV, where its cross-section for each volume is 23 μm² per μm³ and ε is 0.39 + 7.8i for the polarisation that absorbs most. By 5 eV that cross-section has risen further, to 57. The sphere's plasmon needs ε₁ near −3.5 and a small ε₂.", "From 2.40 eV to 2.76 eV, ε₁ is negative for one polarisation and positive for another, and that is the widest of several such stretches. But to count as hyperbolic it has to be larger in size than ε₂ in both, and no such range is 0.05 eV wide. Within that stretch it comes nearest at 2.55 eV, where ε is 3.7 + 17i across c and −2.5 + 11i along c.", "The remaining notes are on the crystal's structure and ground state.", "The magnetic order is undecided, since the lowest states are too close to rank with confidence. DFT often gives a metal weak moments that the real one lacks, so this one's may not be real."]}, "run_times": {"this_property": ["r²SCAN single point with independent-particle optics (6 atoms, 726 k-points, 363-point k-mesh for the optics, 106 bands, k·p interpolation between the k-points, spin-polarised): 1.8 min on 4 vCPUs (AMD EPYC)."]}}